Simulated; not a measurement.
{"formula": "Sr2CoWO6", "space_group": "C2/m", "property": "magnetic ordering temperature, exchange couplings and magnons", "method": {"name": "r²SCAN+U (U = 2.3 eV on Co and 3 eV on W) fit to collinear orders' energies, with a classical Monte Carlo", "program": "The DFT code and UppASD 6.0.2", "known_error": "On oxides and fluorides with a U it was mostly too low, and came within a quarter of the measured ordering temperature for 7 of 9 in our first test but only 1 of 11 in a second, where it gave 0.1 to 2 times the measured one, and it was far too high for a ferromagnetic iodide."}, "notes": ["The couplings are from the energies of collinear orders, with the relaxed crystal held. 14 runs were made, in cells of up to 40 atoms. The k-meshes have 16 to 32 points.", "The magnons are from linear spin-wave theory without anisotropy.", "The Curie–Weiss temperature is much rougher than an ordering temperature, and can have the wrong sign where couplings compete.", "A coupling's neighbours are the number of such pairs that an atom of its first site has, on average.", "With the same couplings, quantum spins S would have mean-field and Curie–Weiss temperatures (S + 1)/S times as large as these classical ones.", "With a U the couplings and magnons may still be too strong. Classical spins order too low, which can hide that in the temperature.", "The values leave out spin–orbit coupling.", "The remaining notes are on the crystal's structure and ground state.", "A measured crystal that otherwise matches it is reported with a distortion to a lower symmetry, which the calculated one lacks.", "In our tests on oxides, the gap in r²SCAN with a U missed measured ones by 0.5 eV on average, and was about as often too wide as too narrow.", "r²SCAN+U can choose the wrong magnetic order, or give one to a crystal that really has none.", "With a U, an order of the d orbitals can distort a crystal far more than it really does."], "caution": "Some of these results are doubtful; see the notes after them.", "values": {"neel_temperature_K": null, "mean_field_temperature_K": 34, "curie_weiss_temperature_K": -35, "model_keeps_the_order": true, "magnon_bandwidth_meV": 5.9, "fastest_magnon_speed_km_per_s": 6.9, "slowest_magnon_speed_km_per_s": 0.5, "mean_spins_with_what_they_induce_μB": {"Co": 3.0}, "chief_couplings": [{"pair": "Co–Co", "distance_Å": 5.61, "neighbours": 4, "spins": "opposed", "J_meV": -0.12}, {"pair": "Co–Co", "distance_Å": 5.61, "neighbours": 4, "spins": "parallel", "J_meV": -0.03}, {"pair": "Co–Co", "distance_Å": 7.91, "neighbours": 2, "spins": "opposed", "J_meV": -4.19}]}, "structure": {"cell": {"a": 9.717, "b": 5.596, "c": 5.647, "beta": 125.52}, "sites": [["Sr", "4i", 0.2512, 0, 0.7556], ["Co", "2a", 0, 0, 0], ["W", "2d", 0, 0.5, 0.5], ["O", "4i", 0.2608, 0, 0.3175], ["O", "8j", 0.03, 0.2595, 0.7683]], "relaxed_in": "r²SCAN+U (U = 2.3 eV on Co and 3 eV on W)", "starting_structure": "a calculated one from the Materials Project"}, "ground_state": {"method": "r²SCAN+U", "program": "dft", "energy_above_hull_meV_per_atom": 0, "magnetic_order": "antiferromagnetic"}, "notes_on_the_results": {"notes": ["They are fitted to E = −Σ J e·e over pairs of unit vectors, so a positive J favours parallel spins. There are 5 couplings, out to 7.9 Å, which take in those of longer bonds. Of the couplings, 2 are too small to tell from none, and taken as none. The fit misses the energies by 0.05 meV per spin, where those energies span 8.9 meV per spin.", "All of one atom's couplings add up to: Co +8.73 meV. In such a sum each counts as positive where it favours this order. In the model, parallel spins lie 8.9 meV per spin above this order, with the structure held.", "In the model this order is stable against every small turn, so no spiral, canting or other order lies lower.", "In a classical Monte Carlo (UppASD) it orders at 9.1 K, against 34 K in mean field. Its couplings of over a twentieth of the strongest join the spins only into chains. The Monte Carlo's figure then rests on what little holds the order together, and on the shape of the sample that was simulated, so it isn't given as a value. Whether and where the real crystal orders would also depend on quantum fluctuations and on the anisotropy, which is left out.", "The remaining notes are on the crystal's structure and ground state.", "The crystal's relaxation began in space group Fm-3m with 10 atoms in the primitive cell, and didn't keep that symmetry."]}, "run_times": {"this_property": ["r²SCAN+U single point, 2 runs (20 atoms, 32 k-points, spin-polarised): 20 to 23 s each on 4 vCPUs (AMD EPYC).", "r²SCAN+U single point, 12 runs (40 atoms, 16 k-points, spin-polarised): 17 to 28 s each on 16 vCPUs, summing to 4.4 min.", "UppASD, classical Heisenberg Monte Carlo temperature scan with the model's ground state and spin waves (2 spins and 10 couplings per cell, supercells of some thousands of spins): 17 s on 16 vCPUs (Intel Xeon).", "Together these used 78 vCPU-minutes."]}}